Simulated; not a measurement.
{"material": "amorphous Ti₄₃Nb₃₆Ta₂₁ oxide", "nominal_atomic_percent": {"Nb": 10.96, "O": 69.56, "Ta": 6.39, "Ti": 13.09}, "how_its_cells_were_made": "The learned potential PET-MAD-S 1.6 cooled 6 melts of about 101 atoms (starting temperature 3200 to 3800 K) at 69 to 84 K/ps, with its pressure corrected to DFT's, to 45% of their starting temperature, and then to 300 K in a few ps. VASP, in r²SCAN+rVV10 without spin, then relaxed each glass's atoms and volume at 0 K. Springs kept the hot anions from pairing. So fast a quench leaves more disorder than a real glass has, and the composition may really crystallise or unmix.", "cell": "Number 4 of 6. One cell's values scatter about the glass's.", "atoms_in_the_cell": {"Nb": 11, "O": 71, "Ta": 7, "Ti": 13}, "structure": {"method": "A learned potential's quench, last relaxed in r²SCAN+rVV10 by our DFT code.", "cubic_cell_side_angstrom": 10.963, "positions_angstrom": {"Nb": [[3.94, 7.54, 0.21], [0.07, 1.59, 8.3], [7.4, 5.49, 7.04], [4.63, 4.56, 1.49], [7.24, 5.67, 10.77], [8.6, 10.71, 3.15], [2.89, 4.99, 9.65], [8.13, 1.0, 10.1], [8.88, 4.95, 2.87], [2.48, 4.65, 4.44], [5.8, 0.45, 7.19]], "O": [[2.3, 9.98, 3.23], [5.79, 5.3, 6.17], [3.34, 3.55, 5.6], [6.17, 0.68, 0.03], [3.26, 9.26, 10.34], [10.31, 3.25, 8.66], [10.41, 9.69, 6.46], [5.55, 8.76, 10.89], [7.01, 2.46, 9.51], [4.26, 1.09, 6.15], [6.7, 2.59, 4.31], [4.1, 10.12, 8.15], [9.21, 2.15, 0.0], [10.15, 0.82, 2.28], [10.67, 1.61, 6.47], [0.06, 9.06, 1.37], [4.24, 1.14, 3.41], [9.91, 6.41, 2.28], [10.63, 9.88, 3.76], [1.09, 4.66, 10.46], [10.3, 7.06, 7.23], [6.51, 10.64, 8.83], [9.12, 0.81, 4.73], [5.33, 2.65, 1.49], [3.85, 0.78, 10.76], [3.91, 6.64, 9.47], [9.06, 4.98, 10.41], [1.36, 5.78, 5.55], [1.53, 1.89, 1.88], [5.84, 7.72, 4.01], [10.33, 8.67, 9.98], [3.85, 8.0, 2.14], [3.72, 6.33, 4.43], [10.44, 3.77, 1.65], [5.55, 4.83, 3.11], [2.3, 8.24, 6.2], [5.62, 4.27, 10.64], [1.5, 10.76, 0.54], [1.72, 5.55, 8.24], [1.84, 10.82, 6.07], [8.35, 3.97, 6.43], [3.35, 3.19, 10.74], [8.15, 9.34, 4.83], [3.16, 4.22, 2.71], [8.75, 8.99, 2.32], [6.51, 10.71, 3.52], [7.74, 5.65, 4.16], [10.01, 7.42, 4.67], [9.31, 3.3, 3.87], [7.78, 7.23, 6.59], [1.88, 7.54, 0.25], [7.94, 7.35, 0.02], [1.09, 1.02, 4.04], [4.78, 1.72, 8.52], [7.71, 1.19, 2.17], [4.16, 9.64, 4.69], [0.74, 2.03, 10.25], [1.23, 10.71, 8.79], [0.91, 3.71, 4.01], [8.38, 10.28, 0.07], [1.58, 8.26, 8.56], [5.61, 6.32, 0.89], [1.97, 2.18, 7.81], [6.05, 9.74, 6.43], [1.43, 7.56, 3.41], [3.9, 4.1, 8.34], [7.67, 4.68, 1.53], [7.02, 5.6, 8.85], [3.27, 5.61, 0.62], [9.42, 0.61, 8.76], [7.24, 1.42, 6.61]], "Ta": [[1.15, 9.08, 10.5], [10.44, 3.76, 10.59], [1.16, 6.86, 7.07], [3.19, 8.15, 3.84], [4.97, 10.28, 10.03], [5.28, 2.35, 10.37], [2.34, 9.75, 7.55]], "Ti": [[0.82, 10.81, 2.34], [3.54, 2.63, 7.26], [10.92, 0.11, 5.38], [10.65, 7.97, 3.05], [0.01, 2.57, 2.96], [6.31, 9.33, 4.7], [3.13, 0.3, 4.45], [6.08, 1.6, 2.91], [8.2, 2.46, 5.32], [9.31, 8.25, 6.05], [9.14, 8.75, 0.41], [5.82, 5.98, 4.41], [2.19, 1.63, 0.25]]}}, "density": {"method": "The volume that VASP's r²SCAN+rVV10 gave after the learned potential's quench.", "known_error": "It was 4% from the measured density (root mean square) in 45 oxide glasses and dense films.", "g_per_cm3": 5.1}, "thermal_conductivity": {"method": "Calculated by the harmonic theory of Allen and Feldman, in r²SCAN+rVV10 without spin, by our plane-wave PAW DFT code. That relaxed the cell's atoms again at its volume, to 0.003 eV/Å, and found its force constants by perturbation theory, at 500 eV and Γ. They were interpolated to 4×4×4 wavevectors, with the long-ranged forces of the Born charges. A mode's diffusivity sums its couplings to the others by the heat flux, and we gave that sum's delta function a Gaussian's standard deviation of 1.1 meV, which is four spacings of the lower half of the modes. The modes have Bose–Einstein statistics, and the structure is frozen at every temperature. Anharmonicity, the long free paths of sound waves, any electrons' heat and a film's interfaces are left out.", "known_error": "It usually reads low, and it failed its check on films. For about 55 bulk oxide glasses at room temperature, it gave a median 0.8 of the measured value, and 0.65 to 1.1 for eight in ten. About a quarter of those were measured as diffusivities, which we multiplied by our own heat capacities. For 19 oxide and nitride films the median was 0.8 too, but that range was 0.5 to 1.6, and it predicted the changes between one laboratory's films no better than assuming none. In–Zn and In–Ga–Zn oxides read 0.45 to 0.75, and no oxide of Hf or Zr could be checked. Other temperatures are nearly unchecked, and the cold values can be much lower still, as Si₃N₄'s was at 100 K.", "at_300_k_w_per_m_k": 0.849, "along_x_y_and_z_at_300_k_w_per_m_k": [0.888, 0.843, 0.817], "by_temperature_w_per_m_k": {"100 K": 0.402, "150 K": 0.569, "200 K": 0.691, "250 K": 0.782, "300 K": 0.849, "400 K": 0.937, "500 K": 0.988, "600 K": 1.02}}, "dielectric_response": {"method": "Perturbation theory in r²SCAN+rVV10 by our DFT code, on a shifted 2×2×2 mesh, with the ions' part from the harmonic modes at Γ. One soft mode can dominate that part in a cell.", "known_error": "These weren't themselves checked against measurements. In 356 oxide cells both constants were a median 2% above those of a method in VASP, whose static constant erred by about 25% against measured oxides. That one was 1.6 to 1.8 times too high for five of nine films with much La or Zr, and only 0.4 to 0.6 of the four highest measured constants, those of Nb₂O₅, SrTa₂O₆, LaLuO₃ and a bismuth borate.", "electronic_dielectric_constant": 4.95, "static_dielectric_constant": 27.5, "mean_born_charges_e": {"Nb": 6.52, "O": -2.58, "Ta": 6.12, "Ti": 5.3}}, "run_times": ["r²SCAN+rVV10 relaxation, perturbation theory with a field and Allen–Feldman sums in our DFT code (102 atoms): 734 s on 16 vCPUs (AMD EPYC)."]}